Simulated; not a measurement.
{"series": "N in place of the X (X is the site's own atom), at the dangling bond that H124 leaves in a stack of SiO₂ on Si(110), and in stacks of the same bonding, by the channel's share of Ge", "what_changes": "the channel's share of Ge", "about": "These values are gathered from the members' own records, and the series may have further members that aren't given here. A pair of members is compared in the methods that have both. The methods disagree on it if two put it in opposite orders, each by more than any stated margin, and it's otherwise too close to tell if one is within that margin. Signs are counted likewise. A percentage is null where the mean size is within the margin. Agreement between methods doesn't show that they're right.", "quantities": [{"quantity": "the energy that passivation takes up, in eV, with atoms exchanged with their elements and the Fermi level at mid-gap in the material that each member names", "methods_and_checks": [{"for": ["0%: a dangling bond on Si, backed by three Si (a centre of the Pb family), with Si"], "about": "Plane-wave PAW DFT, with waves that fade out about a cutoff of 510 eV and end at 561, the one k-point (¼, ¼, ¼) and 0.01 eV of Gaussian smearing. The meta-GGA r²SCAN and the screened hybrid HSE06 each relaxed all the atoms, at a fixed lattice. The learned potential PET-MAD proposed the forms. Each defect is in its lowest held charge, and a group such as OH is whole unless a note says otherwise. A layer's band edges are calculated apart, in the same functional on a k-mesh, and lined up by the potential at its inner atoms. They are the bulk material's, and lack a thin layer's confinement, though a monolayer's are those of the lone sheet. A crystal's have r²SCAN's shift from spin–orbit coupling, which nothing else has, and a glass's lie in the tails of its bands. Against 10 measured activation energies of H₂'s reaction with dangling bonds and of the H's loss, with zero-point terms, HSE06 was 0.35 eV off on average (16% of their size). That missed our marks, but beat predicting no change between like cases. The others' mean misses were: HISS 0.36 eV (17%), r²SCAN 0.39 eV (18%). At the Si and Ge of a channel, its barriers counted from H₂ in the gas were on average 0.33 eV too low (21%), and its energies to free an H atom 0.48 eV too high (18%). Some of the measured barriers count from H₂ dissolved in the oxide, which could move that first error by 0.1 eV (6%) either way. Those are all in Si, SiGe, SiC or SiO₂, and no other material's, passivant's or step's energy was checked. r²SCAN's anharmonic X–H stretches were on average 2.6% from 12 measured ones, some of them on free surfaces. That failed our check, as it did no better between like cases than predicting no change. Against 10 measured levels of dangling bonds at Si and SiC under SiO₂, HSE06 was 0.58 eV off on average (28% of the gap). That failed our check, as it did no better between like cases than predicting no change. On Si its +1/0 levels were on average 0.31 eV too low (28%), and its 0/−1 levels 0.13 eV too high (12%). On SiC those of a C adatom over a second-layer C, which may not be the measured centre, were 2.01 eV too high (62%). Against 46 measured levels of main-group defects in bulk crystals, placed in the middle of such stacks' channels, HSE06 gave a value for 43, and was 0.13 eV off on average (7% of the gap). That missed our marks, but beat predicting no change between like cases. Against 24 measured levels of transition metals placed likewise, HSE06 was 0.18 eV off on average (13% of the gap). That passed our check. Against 9 measured levels in insulators, which are less surely assigned, HSE06 gave a value for 7, and was 0.54 eV off on average (8% of the insulator's calculated gap), mostly too low. That missed our marks, but beat predicting no change between like cases. Against 36 measured valence offsets at insulators, HSE06 was 0.73 eV off on average (36% of their size), mostly too low. That missed our marks, but beat predicting no change between like cases. HSE06's isotropic hyperfine couplings were a median of 22% from 9 measured ones. That missed our marks, but beat predicting no change between like cases. For SiO₂ on Si(110), the HSE06 barrier for holes from Si into amorphous SiO₂, as a mean over its interfaces, is 0.91 eV (20%) under the median of 4 laboratories' measurements. For SiO₂ on Si(110), the HSE06 barrier for electrons from the valence edge of Si into amorphous SiO₂, as a mean over its interfaces, is 0.33 eV (8%) under the median of 2 laboratories' measurements."}, {"for": ["25%: a dangling bond on Si, backed by three Si (a centre of the Pb family), with Si₀.₇₅Ge₀.₂₅"], "about": "Plane-wave PAW DFT, with waves that fade out about a cutoff of 510 eV and end at 561, the one k-point (¼, ¼, ¼) and 0.01 eV of Gaussian smearing. The meta-GGA r²SCAN and the screened hybrid HSE06 each relaxed all the atoms, at a fixed lattice. The learned potential PET-MAD proposed the forms. Each defect is in its lowest held charge, and a group such as OH is whole unless a note says otherwise. A layer's band edges are calculated apart, in the same functional on a k-mesh, and lined up by the potential at its inner atoms. They are the bulk material's, and lack a thin layer's confinement, though a monolayer's are those of the lone sheet. A crystal's have r²SCAN's shift from spin–orbit coupling, which nothing else has, and a glass's lie in the tails of its bands. Against 10 measured activation energies of H₂'s reaction with dangling bonds and of the H's loss, with zero-point terms, HSE06 was 0.35 eV off on average (16% of their size). That missed our marks, but beat predicting no change between like cases. The others' mean misses were: HISS 0.36 eV (17%), r²SCAN 0.39 eV (18%). At the Si and Ge of a channel, its barriers counted from H₂ in the gas were on average 0.33 eV too low (21%), and its energies to free an H atom 0.48 eV too high (18%). Some of the measured barriers count from H₂ dissolved in the oxide, which could move that first error by 0.1 eV (6%) either way. Those are all in Si, SiGe, SiC or SiO₂, and no other material's, passivant's or step's energy was checked. r²SCAN's anharmonic X–H stretches were on average 2.6% from 12 measured ones, some of them on free surfaces. That failed our check, as it did no better between like cases than predicting no change. Against 10 measured levels of dangling bonds at Si and SiC under SiO₂, HSE06 was 0.58 eV off on average (28% of the gap). That failed our check, as it did no better between like cases than predicting no change. On Si its +1/0 levels were on average 0.31 eV too low (28%), and its 0/−1 levels 0.13 eV too high (12%). On SiC those of a C adatom over a second-layer C, which may not be the measured centre, were 2.01 eV too high (62%). Against 46 measured levels of main-group defects in bulk crystals, placed in the middle of such stacks' channels, HSE06 gave a value for 43, and was 0.13 eV off on average (7% of the gap). That missed our marks, but beat predicting no change between like cases. Against 24 measured levels of transition metals placed likewise, HSE06 was 0.18 eV off on average (13% of the gap). That passed our check. Against 9 measured levels in insulators, which are less surely assigned, HSE06 gave a value for 7, and was 0.54 eV off on average (8% of the insulator's calculated gap), mostly too low. That missed our marks, but beat predicting no change between like cases. Against 36 measured valence offsets at insulators, HSE06 was 0.73 eV off on average (36% of their size), mostly too low. That missed our marks, but beat predicting no change between like cases. HSE06's isotropic hyperfine couplings were a median of 22% from 9 measured ones. That missed our marks, but beat predicting no change between like cases."}], "members": [{"member": "0%: a dangling bond on Si, backed by three Si (a centre of the Pb family), with Si", "HSE06": -1.46, "HISS": -1.51, "r²SCAN": -1.49}, {"member": "25%: a dangling bond on Si, backed by three Si (a centre of the Pb family), with Si₀.₇₅Ge₀.₂₅", "HSE06": -1.5, "HISS": -1.54, "r²SCAN": -1.53}], "agreement": {"margin": 0.05, "all methods": {"on_each_member's_sign": {"agree": 2, "disagree": 0}, "on_each_pair's_order": {"agree": 0, "disagree": 0, "too_close_to_tell": 1}}, "HISS against HSE06": {"on_each_member's_sign": {"agree": 2, "disagree": 0}, "on_each_pair's_order": {"agree": 0, "disagree": 0, "too_close_to_tell": 1}, "mean_difference": -0.045, "mean_absolute_difference_as_percent_of_the_mean_size": 3.0, "mean_absolute_difference_in_changes_between_members_as_percent_of_their_mean_size": null}, "r²SCAN against HSE06": {"on_each_member's_sign": {"agree": 2, "disagree": 0}, "on_each_pair's_order": {"agree": 0, "disagree": 0, "too_close_to_tell": 1}, "mean_difference": -0.03, "mean_absolute_difference_as_percent_of_the_mean_size": 2.0, "mean_absolute_difference_in_changes_between_members_as_percent_of_their_mean_size": null}}}]}